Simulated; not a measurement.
{"formula": "Hf(SO4)2", "space_group": "Pnma", "property": "relaxed structure and formation energy", "method": {"name": "r²SCAN", "program": "dft", "known_error": "On oxides and halides in our tests, it missed measured formation enthalpies by 0.07 eV per atom and volumes by 1% on average. Its competing phases and elements may have used one too. Put on one zero, their energies agreed within 0.13 meV per atom in nine of ten, but about one magnetic run in fifty ended in another state."}, "notes": ["A learned potential took the relaxation's first steps, and DFT finished it. No distortion of lower symmetry was looked for, except any that an order of spins or orbitals brings, so the crystal may be unstable against one.", "The values with spin–orbit coupling rest on a further run, with no atom moved. All the others leave it out.", "The hull is built from a list of measured and predicted phases of these elements, in the same method. Most of those were relaxed by a learned potential and then loosely by DFT, which in a few left the potential's cell as it was.", "In our tests the cohesive energies of 22 transition metals missed by 0.4 eV per atom on average, and a compound carries its elements' errors in proportion.", "A label such as S1 counts that element's sites, in the structure's order.", "The formation energy is relative to hcp Hf, orthorhombic S₈ and O₂ molecules.", "Our list of phases has no other structure of this formula, so none was compared.", "The gap in r²SCAN is typically 20 to 30% too narrow, by our tests."], "values": {"formation_energy_eV_per_atom": -2.056, "energy_above_hull_meV_per_atom": 0, "cohesive_energy_eV_per_atom": 5.24, "band_gap_eV": 4.98, "gap_is_direct": true, "least_direct_gap_eV": 4.98, "density_g_per_cm3": 4.82, "volume_Å3_per_atom": 11.61, "magnetic_order": "none", "formation_energy_with_spin_orbit_eV_per_atom": -2.054, "band_gap_with_spin_orbit_eV": 4.96, "least_direct_gap_with_spin_orbit_eV": 4.96, "dimensions_of_bonding": 3, "is_polar": false, "nearest_neighbours_Å": {"S–O": 1.43, "Hf–O": 2.05}, "neighbours": {"Hf": "7 O at 2.05 to 2.22 Å", "S1 and S2": "4 O at 1.43 to 1.49 Å", "O1, O3, O4, O5 and O6": "1 S at 1.47 to 1.49 Å and 1 Hf at 2.05 to 2.22 Å (S–O–Hf 134 to 165°)", "O2": "1 S at 1.43 Å"}, "lowest_mixture_of_other_formulas": [{"formula": "HfO(SO4)", "space_group": "Pnma", "share_of_atoms": 0.636, "formation_energy_eV_per_atom": -2.422, "structure_is_by_analogy": true}, {"formula": "SO3", "space_group": "P2_1/c", "share_of_atoms": 0.364, "formation_energy_eV_per_atom": -1.117, "structure_is_from": "the Materials Project"}], "energy_above_that_mixture_meV_per_atom": -108}, "structure": {"cell": {"a": 8.594, "b": 5.447, "c": 10.913}, "sites": [["Hf", "4c", 0.2448, 0.25, 0.1036], ["S", "4c", 0.1467, 0.25, 0.4072], ["S", "4c", 0.4986, 0.25, 0.6554], ["O", "4c", 0.07, 0.25, 0.9677], ["O", "4c", 0.1077, 0.25, 0.746], ["O", "4c", 0.2612, 0.25, 0.307], ["O", "4c", 0.4869, 0.25, 0.1428], ["O", "8d", 0.1057, 0.5327, 0.1621], ["O", "8d", 0.1674, 0.0287, 0.4825]], "relaxed_in": "r²SCAN", "before_relaxation": {"source": "a calculated one from the Materials Cloud three-dimensional crystals database, as copied in the data set Massive Atomic Diversity", "space_group": "Pnma", "cell": {"a": 8.601, "b": 5.442, "c": 10.903}, "sites": [["Hf", "4c", 0.245, 0.25, 0.1027], ["S", "4c", 0.146, 0.25, 0.4069], ["S", "4c", 0.498, 0.25, 0.6554], ["O", "4c", 0.0721, 0.25, 0.9677], ["O", "4c", 0.1058, 0.25, 0.7441], ["O", "4c", 0.2606, 0.25, 0.3057], ["O", "4c", 0.4851, 0.25, 0.1432], ["O", "8d", 0.1072, 0.5315, 0.1608], ["O", "8d", 0.167, 0.0272, 0.4826]]}}, "notes_on_the_results": {"notes": ["Through its 7 O, Hf shares corners with 7 S. Through its 4 O, S1 shares corners with 4 Hf. Through its 4 O, S2 shares corners with 3 Hf.", "The relaxed crystal is itself among the listed phases, one built by analogy with a form of ZrS₂O₈.", "No moments survive from a start with parallel spins.", "The band gap is direct, at Γ. The conduction bands are as low at a point near k = (0.39, 0, 0), to within 0.01 eV. Here k is in the reciprocal axes of the conventional cell."]}, "run_times": {"relaxation_and_ground_state": ["The learned potential PET-MAD, first guess at the structure, which DFT may not use (44 atoms): 27 s on 4 vCPUs (Intel Xeon).", "r²SCAN single point, 2 runs (44 atoms): 15 s (24 k-points, spin-polarised) and 16 s (90 k-points) on 16 vCPUs (AMD EPYC).", "r²SCAN single point (44 atoms, 12 k-points): 17 s on 4 vCPUs (AMD EPYC).", "r²SCAN relaxation (44 atoms, 24 k-points, 7 steps): 13 s on 16 vCPUs (AMD EPYC).", "r²SCAN single point with band energies, 2 runs (44 atoms, 24 k-points): 14 s (bands at 15 k-points) and 23 s (bands at 59 k-points) on 16 vCPUs (AMD EPYC).", "r²SCAN+SOC single point with band energies (44 atoms, 12 k-points, bands at 16 k-points): 35 s on 16 vCPUs (AMD EPYC).", "Together these used 34 vCPU-minutes."]}}